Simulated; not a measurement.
{"formula": "NiV3O8", "space_group": "P1", "property": "a calculation that gave no result", "of": {"calculation": "a slab", "settings": {"faces": 3, "most_electrons": 3000, "hybrid_electrons": 1200, "states": true, "thickness": 12, "hybrid": true}, "face": "(1 1 0)", "cut": "2 of 2"}, "method": {"name": "a slab, for the crystal as relaxed in r²SCAN+U (U = 2.4 eV on Ni and 1 eV on V)", "program": "dft"}, "notes": ["The remaining notes are on the crystal's structure and ground state.", "In our tests on oxides, the gap in r²SCAN with a U missed measured ones by 0.5 eV on average, and was about as often too wide as too narrow.", "r²SCAN+U can choose the wrong magnetic order, or give one to a crystal that really has none."], "caution": "Some of these results are doubtful; see the notes after them.", "structure": {"cell": {"a": 3.796, "b": 6.261, "c": 6.298, "alpha": 74.3, "beta": 89.87, "gamma": 72.44}, "sites": [["Ni", "1a", 0, 0, 0], ["V", "1a", 0.5795, 0.828, 0.396], ["V", "1a", 0.7534, 0.6079, 0.9815], ["V", "1a", 0.8797, 0.2129, 0.4138], ["O", "1a", 0.0441, 0.9005, 0.3517], ["O", "1a", 0.1702, 0.6491, 0.9855], ["O", "1a", 0.4182, 0.1525, 0.3794], ["O", "1a", 0.5441, 0.9052, 0.0588], ["O", "1a", 0.6432, 0.7034, 0.6805], ["O", "1a", 0.7376, 0.5183, 0.3314], ["O", "1a", 0.8484, 0.3159, 0.0434], ["O", "1a", 0.9219, 0.142, 0.6801]], "relaxed_in": "r²SCAN+U (U = 2.4 eV on Ni and 1 eV on V)", "starting_structure": "a calculated one from the Alexandria database"}, "ground_state": {"method": "r²SCAN+U", "program": "dft", "energy_above_hull_meV_per_atom": 51, "magnetic_order": "ferromagnetic", "kind_of_order_is_decided_in_this_method": false}, "notes_on_the_results": {"notes": ["Those differ slightly, which adds to the error of any difference between the runs, and can by itself fail a check.", "The slab of (1 1 0) gave no values. A run needed more time or memory than it was given.", "The remaining notes are on the crystal's structure and ground state.", "The crystal's relaxation began in space group Cm with 12 atoms in the primitive cell, and didn't keep that symmetry.", "The magnetic order is undecided, since the lowest states are too close to rank with confidence."]}, "run_times": {"this_calculation": ["The learned potential PET-OMat, first guess at the structure, which DFT may not use (24 atoms): 10 s on 4 vCPUs (AMD EPYC).", "The learned potential PET-OMat, screening and relaxations of candidate slabs, 8 runs: from 10 s (at most 96 atoms) to 6.8 min (at most 96 atoms, 1 face) on 16 vCPUs, summing to 35 min.", "r²SCAN+U single point, 25 runs (spin-polarised): from 26 s (24 atoms, 120 k-points) to 19 min (72 atoms, 81 k-points, cell with vacuum) on 16 vCPUs, summing to 2.3 h.", "r²SCAN+U single point, 6 runs (spin-polarised, cell with vacuum): from 18 min (216 atoms, 8 k-points) to 45 min (216 atoms, 24 k-points) on 32 vCPUs, summing to 3.1 h.", "r²SCAN+U single point, with its SCF unconverged (144 atoms, 15 k-points, spin-polarised, cell with vacuum): 3.5 h on 32 vCPUs (AMD EPYC).", "r²SCAN+U single point, out of memory, 2 runs (144 atoms, spin-polarised, cell with vacuum): 17 s (15 k-points) and 22 s (36 k-points) on 32 vCPUs.", "r²SCAN+U single point (144 atoms, 15 k-points, spin-polarised, cell with vacuum): 58 min on 32 vCPUs (AMD EPYC).", "r²SCAN+U single point, unfinished (144 atoms, 45 k-points, spin-polarised, cell with vacuum): 44 min on 32 vCPUs (AMD EPYC).", "r²SCAN+U relaxation in a fixed cell, 5 runs (spin-polarised): from 81 s (24 atoms, 120 k-points, 7 steps) to 28 min (144 atoms, 6 k-points, cell with vacuum, 18 steps) on 16 vCPUs (AMD EPYC), summing to 63 min.", "r²SCAN+U relaxation in a fixed cell, 3 runs (216 atoms, spin-polarised, cell with vacuum): from 25 min (10 k-points, 7 steps) to 43 min (6 k-points, 15 steps) on 32 vCPUs (AMD EPYC), summing to 1.8 h.", "r²SCAN+U single point with band energies (216 atoms, 24 k-points, bands at 11 k-points, spin-polarised, cell with vacuum): 50 min on 32 vCPUs (Intel Xeon).", "r²SCAN+U single point with band energies, 2 runs (spin-polarised): 15 s (12 atoms, 128 k-points, bands at 1 k-point) and 18 min (216 atoms, 8 k-points, bands at 11 k-points, cell with vacuum) on 16 vCPUs (AMD EPYC).", "r²SCAN+U single point with band energies (12 atoms, 72 k-points, bands at 1 k-point, spin-polarised): 22 s on 4 vCPUs (AMD EPYC).", "HSE06 single point with band energies (12 atoms, 72 k-points, bands at 5 k-points, spin-polarised): 62 s on 16 vCPUs (AMD EPYC).", "Together these used 418 vCPU-hours."]}}